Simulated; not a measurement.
{"formula": "AgOs(PO4)2", "space_group": "C2/m", "property": "refractive index and optical absorption", "method": {"name": "r²SCAN by independent particles, moved to HSE06's gap, without excitons, local fields, phonons or spin–orbit coupling", "program": "dft", "known_error": "We have no test on magnets, and in our tests on 54 other crystals with direct gaps over 1.2 eV, it missed the refractive index measured below the gap by 3% on average."}, "notes": ["Spin–orbit coupling, which is left out, may change the gap and this spectrum.", "The onsets share the error of HSE06's gap. In our one test on a magnet of a 4d or 5d metal HSE06's gap was about 2 eV wider than the measured one, and in 44 magnetic insulators of 3d metals it missed by 0.7 eV on average.", "The remaining notes are on the crystal's structure and ground state.", "The magnetic orders were compared without spin–orbit coupling, which is strong on Os, and can change which is lowest.", "r²SCAN can choose the wrong magnetic order, or give one to a crystal that really has none."], "caution": "Some of these results are doubtful; see the notes after them.", "values": {"refractive_index_at_long_wavelengths": 2.2, "electronic_permittivity": 4.88, "refractive_index_at_589_nm": 2.06, "refractive_index_at_589_nm_by_polarisation": {"perpendicular to the ab plane": 1.23, "at 25° from a": 2.27, "at 25° from b": 2.68}, "birefringence_at_long_wavelengths": 0.294, "birefringence_at_589_nm": 1.452, "abbe_number": null, "onset_of_direct_absorption_at_1_per_μm_eV": 1.61, "onset_above_band_gap_eV": 0.01, "onset_of_direct_absorption_at_10_per_μm_eV": 1.65, "direct_absorption_at_589_nm_per_μm": 21, "efficiency_of_an_ideal_solar_cell_0.5_μm_thick_by_direct_absorption_percent": 29.9}, "structure": {"cell": {"a": 8.121, "b": 5.203, "c": 7.632, "beta": 94.47}, "sites": [["Ag", "2a", 0, 0, 0], ["Os", "2c", 0, 0, 0.5], ["P", "4i", 0.3394, 0, 0.2913], ["O", "4i", 0.2285, 0, 0.4482], ["O", "4i", 0.254, 0, 0.1129], ["O", "8j", 0.0454, 0.2602, 0.6818]], "relaxed_in": "r²SCAN", "starting_structure": "a calculated one from the Alexandria database"}, "ground_state": {"method": "r²SCAN", "program": "dft", "energy_above_hull_meV_per_atom": 26, "magnetic_order": "antiferromagnetic"}, "notes_on_the_results": {"notes": ["Every transition is moved up by 0.91 eV, which makes the least direct gap 1.61 eV, as in HSE06. That is also its band gap, to within 0.02 eV.", "The transition across r²SCAN's least direct gap is weak: its Kane energy 2|p|²/m is 0.07 eV, as a mean over polarisations. No transition at that point up to 3.0 eV higher has a mean Kane energy of 1 eV. But absorption is strong just above that gap, so the transition across the least direct gap doesn't describe the edge.", "Some polarisation reaches 1 per μm at 1.61 eV, and at 1.70 eV all of them do, a spread of 0.08 eV. The first polarisation lies at 3° from c and the last nearly perpendicular to the bc plane, 90° apart.", "Up to 9 eV, the mean ε₂, smoothed by 0.1 eV, has 6 peaks, of which the lowest in energy and the most prominent are 4.9 at 1.7 eV, 3.8 at 2.6 eV, 2.7 at 4.3 eV and 2.9 at 8.9 eV.", "Light of 589 nm lies above the direct gap, so the index there is the real part of a complex one, which we haven't tested and which can change fast with the wavelength. The mean index rises by 0.5737 from 656 to 486 nm, for an Abbe number of 1.8, which doesn't count, since the crystal absorbs at or near those wavelengths.", "The mean indices, the absorption, its onsets and the efficiency are from n and k averaged over the three principal polarisations, whose permittivities are the eigenvalues of the complex tensor. The electronic permittivity is the mean of those eigenvalues in the static limit, and so needn't be the mean index squared. At 589 nm the three polarisations have indices of 1.23, 2.27 and 2.68, and coefficients 4πk/λ of 40, 4.5 and 17 per μm. The onsets that are given for single polarisations are for linear ones, which needn't be these. Where the polarisations differ much, a real film or powder can be far from their mean, depending on its grains' size and orientation. Strong transitions at lower photon energies push at least one polarisation's ε₁ near or below zero there. Local fields and those transitions' lifetimes would move and weaken that resonance, so the values at this wavelength are only rough.", "Sunlight (AM1.5G) offers 25.4 mA/cm² above the band gap of 1.60 eV, of which a film 500 nm thick on a mirror, with no reflection at its front, absorbs 24.9. With only the radiative loss of a perfect absorber with that gap, a film's efficiency would be 29.9%. That is as uncertain as the absorption near the edge.", "The shift exceeds the gap that it corrects, so the strength of the absorption near the edge is uncertain. Where that absorption is strong, the index is uncertain too, even at long wavelengths. In a magnet one shift for all transitions is crude, and those within an ion's own shell, which colour many such crystals, are missing. Its magnetic order, with its orbitals, has less symmetry than the given structure, and so adds to any difference between polarisations. Domains, or warmth, would average that part out. If p, d or f levels of Os form a band edge, spin–orbit coupling mixes them, which can brighten a weak or forbidden transition, though not one that parity forbids, and can shrink the spread between polarisations.", "The remaining notes are on the crystal's structure and ground state.", "In its magnetic order, a distortion strains the crystal by up to 0.5% and shifts atoms by up to 0.07 Å, which is averaged out in the structure that is given.", "Without a U, the gap in r²SCAN of a compound with moments on an open d shell can be several times too narrow."]}, "run_times": {"this_property": ["HSE06 single point with band energies (24 atoms, 32 k-points, bands at 1 k-point, spin-polarised): 2.5 min on 16 vCPUs (Intel Xeon).", "r²SCAN single point with independent-particle optics (24 atoms, 128 k-points, 173 bands, k·p interpolation between the k-points, spin-polarised): 2.1 min on 16 vCPUs (Intel Xeon).", "r²SCAN single point with independent-particle optics (24 atoms, 128 k-points, 1 k-point for the optics, 41 empty bands, spin-polarised): 1.7 min on 16 vCPUs (Intel Xeon).", "Together these used 1.7 vCPU-hours."]}}